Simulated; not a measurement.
{"formula": "La6AgIn5", "space_group": "Cmmm", "property": "optical response and colour of a metal", "method": {"name": "r²SCAN", "program": "dft", "known_error": "In our tests on 21 metals, its reflectance near 633 nm missed the measured one by 4 percentage points in the median, but by 19 to 28 in copper, TiN and AuAl₂, and in an earlier test by 38 in VN."}, "notes": ["The spectrum is that of independent particles, without local fields or spin–orbit coupling. The free electrons' damping isn't calculated, but taken as 0.1 eV. The transitions between bands are smeared by 0.1 eV, and their lifetimes, which would smooth peaks and dips, are left out.", "A reflectance is a flat surface's at normal incidence, and the colour is that of its mirror reflection in daylight. They and ε are means over polarisations. The film is free-standing and has that mean ε, and the sunlight is AM1.5G. The sphere is far smaller than the wavelength, and a value for a range is a mean over photon energy. The dip is the lowest clear local minimum from 390 to 750 nm, and its place is only rough.", "r²SCAN misplaces the f levels of La, so the transitions from or to them are unreliable.", "The lowest plasmon is taken as the first energy at which ε₁ rises through zero with an ε₂ under 2, or under 5 if that zero is sharp. The strongest peak of energy loss can lie far higher. Over 8 eV ε₁ often grazes zero, so the plasmon can be many eV wide, and another zero could have counted. Its energy hasn't been tested against measurement."], "values": {"unscreened_plasma_energy_of_free_electrons_eV": 2.22, "polarisation_of_plasmon_and_onset": "none, as they are those of the mean ε", "lowest_plasmon_eV": 11.34, "interband_onset_eV": null, "reflectance_percent": {"450 nm": 55, "550 nm": 58, "633 nm": 55, "650 nm": 56}, "permittivity_at_633_nm": {"ε1": -1.6, "ε2": 19}, "dip_in_reflectance": {"wavelength_nm": 400, "reflectance_percent": 49}, "interband_ε2": {"0.5 eV": 34, "0.75 eV": 30, "1 eV": 45, "1.25 eV": 37, "1.5 eV": 28, "2 eV": 19, "3 eV": 10, "5 eV": 5.3}, "plasmonic_quality_−ε1/ε2_at_633_nm": 0.08, "colour_CIELAB": {"L*": 80, "a*": -4, "b*": 2, "C*": 5}, "sunlight_absorbed_by_an_opaque_piece_percent": 41, "daylight_through_a_10_nm_film_percent": 23, "width_of_hyperbolic_range_eV": 0.0, "absorption_of_a_small_sphere_in_water_um2_per_um3": {"400 to 700 nm": 19, "700 to 1350 nm": 4.6}, "mean_interband_ε2_from_800_to_2500_nm": 35}, "structure": {"cell": {"a": 5.574, "b": 16.731, "c": 7.902}, "sites": [["La", "4k", 0, 0, 0.2452], ["La", "8n", 0, 0.3359, 0.2468], ["Ag", "2b", 0.5, 0, 0], ["In", "2c", 0.5, 0, 0.5], ["In", "4i", 0, 0.1649, 0], ["In", "4j", 0, 0.1674, 0.5]], "relaxed_in": "r²SCAN", "starting_structure": "a calculated one from the Alexandria database"}, "ground_state": {"method": "r²SCAN", "program": "dft", "energy_above_hull_meV_per_atom": 28, "magnetic_order": "none"}, "notes_on_the_results": {"notes": ["The free electrons' plasma energy is 2.22 eV (2.2 along a, 2.3 along b and 2.2 along c). The mean ε₁ first rises through zero at 0.53 eV, but with an ε₂ of 34 that is too damped to count as a plasmon. The lowest zero that is sharp, or has little loss, is the plasmon at 11.34 eV.", "Up to 8 eV, the mean ε₂ of the transitions between bands has local peaks of 45 at 1.0 eV, 7.0 at 4.6 eV and 6.8 at 5.6 eV. It is already over 1 at 0.3 eV, the lowest energy that is looked at, so no onset is given. A clear window, in which it stays under 1 just above the plasmon, is looked for only where the plasmon lies under 5 eV.", "Between 0.5 and 5 eV, a small sphere of it in water absorbs with its most prominent peak at 4.04 eV, where its cross-section for each volume is 73 μm² per μm³ and ε is −1.9 + 5.2i for the polarisation that absorbs most. The sphere's plasmon needs ε₁ near −3.5 and a small ε₂.", "From 4.31 eV to 4.47 eV, ε₁ is negative for one polarisation and positive for another. But to count as hyperbolic it has to be larger in size than ε₂ in both, and no such range is 0.05 eV wide. Within that stretch it comes nearest at 4.40 eV, where ε is 0.26 + 6.5i along a, −0.42 + 6.2i along b and −0.32 + 6.4i along c."]}, "run_times": {"this_property": ["r²SCAN single point with independent-particle optics (12 atoms, 160 k-points, 80-point k-mesh for the optics, 247 bands, k·p interpolation between the k-points): 3.0 min on 4 vCPUs (AMD EPYC)."]}}